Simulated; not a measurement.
{"series": "Core levels of the products of the adsorption of HF on monoclinic HfO₂(001)", "what_changes": "how the surface is ended", "about": "These values are gathered from the members' own records, and the series may have further members that aren't given here. A pair of members is compared in the methods that have both. The methods disagree on it if two put it in opposite orders, each by more than any stated margin, and it's otherwise too close to tell if one is within that margin. Signs are counted likewise. A percentage is null where the mean size is within the margin. Agreement between methods doesn't show that they're right.", "quantities": [{"quantity": "F 1s binding energy from the clean face's vacuum level, in eV", "methods_and_checks": ["Plane-wave PAW DFT in VASP 6.6.1, as the difference of total energies with and without a core hole, corrected on a surface for the hole's periodic images. Each functional takes the same structure, which r²SCAN+rVV10 in our DFT code relaxed, mostly from a learned potential's proposal. Each element's binding energies are tied to one measured line, so the functionals' agreement on their size shows little, and it's their changes between members that test them. The runs have a frozen core, and on our test molecules r²SCAN's 2p shifts of Al, Si, P and S were on average 6 to 7% larger than all-electron PySCF's, by up to 0.6 eV, and some metals' were off by as large a share or more. A small shift whose initial- and final-state parts nearly cancel can be off by a larger one. A member with unlike atoms of an element gives the sort that its note names. Unless the quantity names an element, that atom can be of another element from one member to the next, as the one that binds comes first. Outside metals each face has its own zero, its vacuum level, so a change of binding energy between faces includes that of their potentials, and spectra wouldn't show it as it stands. Members can differ in their site and coverage, and their own records have the known errors."], "members": [{"member": "bare monoclinic HfO₂(001)", "note": "1s of F, bonded to Hf of the surface; its sort is unchecked against measurements", "r²SCAN": 690.49, "HSE06": 690.43, "PBEsol": 690.49}, {"member": "fluorinated monoclinic HfO₂(001), with 7.6 bridging F per nm²", "note": "1s of F, bonded to Hf of the surface; its sort is unchecked against measurements", "r²SCAN": 689.85, "HSE06": 689.81, "PBEsol": 689.87}, {"member": "aminated monoclinic HfO₂(001), with 3.8 bridging NH₂ and 3.8 bridging OH per nm²", "note": "1s of F, bonded to 2 Hf of the surface; its sort is unchecked against measurements", "r²SCAN": 689.32, "HSE06": 689.25, "PBEsol": 689.29}, {"member": "hydroxylated monoclinic HfO₂(001), with 7.6 bridging OH per nm²", "note": "1s of F, bonded to Hf of the surface; its sort is unchecked against measurements", "r²SCAN": 689.0, "HSE06": 688.95, "PBEsol": 689.05}], "agreement": {"margin": 0.1, "all methods": {"on_each_member's_sign": {"agree": 4, "disagree": 0}, "on_each_pair's_order": {"agree": 6, "disagree": 0}}, "HSE06 against r²SCAN": {"on_each_member's_sign": {"agree": 4, "disagree": 0}, "on_each_pair's_order": {"agree": 6, "disagree": 0}, "mean_difference": -0.055, "mean_absolute_difference_as_percent_of_the_mean_size": 0.0, "mean_absolute_difference_in_changes_between_members_as_percent_of_their_mean_size": 2.0}, "PBEsol against r²SCAN": {"on_each_member's_sign": {"agree": 4, "disagree": 0}, "on_each_pair's_order": {"agree": 6, "disagree": 0}, "mean_difference": 0.01, "mean_absolute_difference_as_percent_of_the_mean_size": 0.0, "mean_absolute_difference_in_changes_between_members_as_percent_of_their_mean_size": 5.2}}}, {"quantity": "shift from free HF's F bonded to H, in eV", "methods_and_checks": ["Plane-wave PAW DFT in VASP 6.6.1, as the difference of total energies with and without a core hole, corrected on a surface for the hole's periodic images. Each functional takes the same structure, which r²SCAN+rVV10 in our DFT code relaxed, mostly from a learned potential's proposal. Each element's binding energies are tied to one measured line, so the functionals' agreement on their size shows little, and it's their changes between members that test them. The runs have a frozen core, and on our test molecules r²SCAN's 2p shifts of Al, Si, P and S were on average 6 to 7% larger than all-electron PySCF's, by up to 0.6 eV, and some metals' were off by as large a share or more. A small shift whose initial- and final-state parts nearly cancel can be off by a larger one. A member with unlike atoms of an element gives the sort that its note names. Unless the quantity names an element, that atom can be of another element from one member to the next, as the one that binds comes first. Outside metals each face has its own zero, its vacuum level, so a change of binding energy between faces includes that of their potentials, and spectra wouldn't show it as it stands. Members can differ in their site and coverage, and their own records have the known errors."], "members": [{"member": "bare monoclinic HfO₂(001)", "note": "1s of F, bonded to Hf of the surface; counted from free HF's F bonded to H; its sort is unchecked against measurements", "r²SCAN": -3.82, "HSE06": -3.88, "PBEsol": -3.82}, {"member": "fluorinated monoclinic HfO₂(001), with 7.6 bridging F per nm²", "note": "1s of F, bonded to Hf of the surface; counted from free HF's F bonded to H; its sort is unchecked against measurements", "r²SCAN": -4.46, "HSE06": -4.5, "PBEsol": -4.44}, {"member": "aminated monoclinic HfO₂(001), with 3.8 bridging NH₂ and 3.8 bridging OH per nm²", "note": "1s of F, bonded to 2 Hf of the surface; counted from free HF's F bonded to H; its sort is unchecked against measurements", "r²SCAN": -4.99, "HSE06": -5.06, "PBEsol": -5.02}, {"member": "hydroxylated monoclinic HfO₂(001), with 7.6 bridging OH per nm²", "note": "1s of F, bonded to Hf of the surface; counted from free HF's F bonded to H; its sort is unchecked against measurements", "r²SCAN": -5.31, "HSE06": -5.36, "PBEsol": -5.26}], "agreement": {"margin": 0.1, "all methods": {"on_each_member's_sign": {"agree": 4, "disagree": 0}, "on_each_pair's_order": {"agree": 6, "disagree": 0}}, "HSE06 against r²SCAN": {"on_each_member's_sign": {"agree": 4, "disagree": 0}, "on_each_pair's_order": {"agree": 6, "disagree": 0}, "mean_difference": -0.055, "mean_absolute_difference_as_percent_of_the_mean_size": 1.2, "mean_absolute_difference_in_changes_between_members_as_percent_of_their_mean_size": 2.0}, "PBEsol against r²SCAN": {"on_each_member's_sign": {"agree": 4, "disagree": 0}, "on_each_pair's_order": {"agree": 6, "disagree": 0}, "mean_difference": 0.01, "mean_absolute_difference_as_percent_of_the_mean_size": 0.5, "mean_absolute_difference_in_changes_between_members_as_percent_of_their_mean_size": 5.2}}}, {"quantity": "shift from the substrate's own line, of a surface atom that the species has changed, in eV", "methods_and_checks": ["Plane-wave PAW DFT in VASP 6.6.1, as the difference of total energies with and without a core hole, corrected on a surface for the hole's periodic images. Each functional takes the same structure, which r²SCAN+rVV10 in our DFT code relaxed, mostly from a learned potential's proposal. Each element's binding energies are tied to one measured line, so the functionals' agreement on their size shows little, and it's their changes between members that test them. The runs have a frozen core, and on our test molecules r²SCAN's 2p shifts of Al, Si, P and S were on average 6 to 7% larger than all-electron PySCF's, by up to 0.6 eV, and some metals' were off by as large a share or more. A small shift whose initial- and final-state parts nearly cancel can be off by a larger one. A member with unlike atoms of an element gives the sort that its note names. Unless the quantity names an element, that atom can be of another element from one member to the next, as the one that binds comes first. Outside metals each face has its own zero, its vacuum level, so a change of binding energy between faces includes that of their potentials, and spectra wouldn't show it as it stands. Members can differ in their site and coverage, and their own records have the known errors."], "members": [{"member": "bare monoclinic HfO₂(001)", "note": "4f7/2 of surface Hf bonded to 4 O, and to F of the species; its sort is unchecked against measurements", "r²SCAN": 0.0, "HSE06": 0.01, "PBEsol": 0.03}, {"member": "fluorinated monoclinic HfO₂(001), with 7.6 bridging F per nm²", "note": "4f7/2 of surface Hf bonded to 4 O and 2 F, and to F of the species; its sort is unchecked against measurements", "r²SCAN": 0.5, "HSE06": 0.53, "PBEsol": 0.47}, {"member": "aminated monoclinic HfO₂(001), with 3.8 bridging NH₂ and 3.8 bridging OH per nm²", "note": "4f7/2 of surface Hf bonded to 5 O and N, and to F of the species; its sort is unchecked against measurements", "r²SCAN": 0.08, "HSE06": 0.08, "PBEsol": 0.08}, {"member": "hydroxylated monoclinic HfO₂(001), with 7.6 bridging OH per nm²", "note": "4f7/2 of surface Hf bonded to 6 O, and to F of the species; its sort is unchecked against measurements", "r²SCAN": 0.43, "HSE06": 0.46, "PBEsol": 0.41}], "agreement": {"margin": 0.1, "all methods": {"on_each_member's_sign": {"agree": 2, "disagree": 0, "too_close_to_tell": 2}, "on_each_pair's_order": {"agree": 4, "disagree": 0, "too_close_to_tell": 2}}, "HSE06 against r²SCAN": {"on_each_member's_sign": {"agree": 2, "disagree": 0, "too_close_to_tell": 2}, "on_each_pair's_order": {"agree": 4, "disagree": 0, "too_close_to_tell": 2}, "mean_difference": 0.0175, "mean_absolute_difference_as_percent_of_the_mean_size": 6.9, "mean_absolute_difference_in_changes_between_members_as_percent_of_their_mean_size": 5.9}, "PBEsol against r²SCAN": {"on_each_member's_sign": {"agree": 2, "disagree": 0, "too_close_to_tell": 2}, "on_each_pair's_order": {"agree": 4, "disagree": 0, "too_close_to_tell": 2}, "mean_difference": -0.005, "mean_absolute_difference_as_percent_of_the_mean_size": 7.9, "mean_absolute_difference_in_changes_between_members_as_percent_of_their_mean_size": 10.8}}}]}